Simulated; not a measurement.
{"material": "amorphous Al₅₂Hf₄₈ oxide", "family": "amorphous high-κ oxides", "design": {"base": "Hf", "second": "Al", "second_percent": 52, "third": null, "third_percent": 0, "fourth": null, "fourth_percent": 0, "nitrogen": 0}, "nominal_atomic_percent": {"Al": 18.98, "Hf": 17.52, "O": 63.5}, "method": "The learned potential PET-MAD-S 1.6 cooled 6 melts of about 100 atoms (starting temperature 4000 to 4400 K) at 88 to 97 K/ps, with its pressure corrected to DFT's, to 45% of their starting temperature, and then to 300 K in a few ps. r²SCAN+rVV10 then relaxed each glass's atoms and volume at 0 K. Springs kept the hot anions from pairing. So fast a quench leaves more disorder than a real glass has, and the composition may really crystallise or unmix. VASP then calculated the cells in r²SCAN+rVV10 at one k-point, without spin. A learned potential proposes how the ions follow a strain or a field, and directions in which it slides are pinned. That can leave one cell's modulus a fifth too high. The moduli are Voigt's averages, an upper bound. Neighbours are counted within 1.32 times the cation's usual distance to its three nearest anions, and their means are over the cations. The mean bond length averages each kind of bond's median. The formation energy is from the elements' crystals and molecules, with no correction. The electrons' responses are plain r²SCAN's. The spectrum is of independent electrons on a finer mesh, with the empty bands raised by HSE06's shift. Tauc's line is fitted where α is 30,000 to 200,000 per cm, and no gap is given where it ends well below the cells' lowest transitions. The index is at 633 nm, from ε∞ in a finite field, with that spectrum's dispersion.", "check_against_measurements": {"summary": "Against measurements on dense films and bulk glasses of oxides and oxynitrides, this method's mean error, and its root-mean-square error in a change, were: density 1% low and 5% (45 cases); Young's modulus 18% low and 21% (29 cases); index 1% high and 3% (34 cases); dielectric constant κ 3% low and 37% (76 cases); Tauc gap 13% low and 23% (31 cases, and 1 with no value). Over amorphous materials of all sorts, they were 1% high and 2% for 50 bond lengths, and 1% high and 13% for 53 coordination numbers. No formation energy or thermal conductivity was compared.", "properties": {"density": {"bar": "met", "least_change_taken_as_resolved": "12%"}, "Young's modulus": {"bar": "missed, with an error in a change of 21% (23% among films), against a bar of 11% and 64% for predicting no change", "least_change_taken_as_resolved": "26%"}, "refractive index": {"bar": "missed, with an error in a change of 4.1% among films, against a bar of 3.5% and 19% for predicting no change", "least_change_taken_as_resolved": "7%"}, "dielectric constant κ": {"bar": "missed, with an error in a change of 37% (45% among films), against a bar of 15% and 90% for predicting no change", "least_change_taken_as_resolved": "57%"}, "Tauc gap": {"bar": "missed, with an error in a change of 23%, against a bar of 9% and 39% for predicting no change", "least_change_taken_as_resolved": "26%"}, "mean bond length": {"bar": "missed, with an error in a change of 2.7% among films, against a bar of 2% and 22% for predicting no change", "least_change_taken_as_resolved": "4%"}, "mean coordination number": {"bar": "missed, with an error in a change of 13% (15% among films), against a bar of 10% and 69% for predicting no change", "least_change_taken_as_resolved": "17%"}}}, "density_g_per_cm3": {"mean": 6.742, "standard_error": 0.096, "cells": 6}, "youngs_modulus_gpa": {"mean": 159.952, "standard_error": 7.177, "cells": 6}, "refractive_index": {"mean": 1.904, "standard_error": 0.015, "cells": 4}, "static_dielectric_constant": {"mean": 13.044, "standard_error": 0.659, "cells": 4}, "tauc_gap_ev": {"mean": 5.751, "standard_error": 0.097, "cells": 4}, "mean_coordination": {"mean": 5.511, "standard_error": 0.093, "cells": 6}, "mean_bond_length_angstrom": {"mean": 1.979, "standard_error": 0.006, "cells": 6}, "formation_energy_ev_per_atom": {"mean": -3.48, "standard_error": 0.004, "cells": 6}, "neighbours": {"Al": {"O": {"number": 4.667, "median_distance_angstrom": 1.812}}, "Hf": {"O": {"number": 6.429, "median_distance_angstrom": 2.111}}, "O": {"Al": {"number": 1.396, "median_distance_angstrom": 1.812}, "Hf": {"number": 1.772, "median_distance_angstrom": 2.111}}}, "spectrum": {"note": "Near and below the gap it includes the defect states that so fast a quench leaves.", "photon_energy_ev": [4.8, 5.3, 5.8, 6.3, 6.8, 7.3, 7.8, 8.3, 8.8], "epsilon_2": [0.001, 0.008, 0.053, 0.288, 0.926, 1.944, 2.993, 3.486, 3.733]}, "notes_on_the_results": {"remarks": ["HSE06's highest filled and lowest empty levels at Γ, which may be a defect's, lie 4.79, 5.43, 5.32, 5.62 eV apart in the cells. It puts the six levels on each side of the gap 1.14 eV further apart, on average, than r²SCAN does.", "Tauc's line is fitted to the cells' mean r²SCAN spectrum of independent electrons, raised by that much, where α is 30,000 to 200,000 cm⁻¹. α first reaches 10,000 cm⁻¹ at 5.90 eV and 100,000 cm⁻¹ at 6.65 eV.", "The cells' own indices are 1.945, 1.877, 1.905, 1.887, and those cells' mean density is 6.694 g/cm³."]}, "run_times": ["melt and quench on the learned potential PET-MAD-S 1.6, 6 runs (96 to 104 atoms): 3,528 to 4,464 s each on 4 vCPUs (Intel Xeon).", "r²SCAN+rVV10 relaxation in VASP, 6 runs (96 to 104 atoms): 186 to 567 s each on 16 vCPUs (AMD EPYC, Intel Xeon).", "r²SCAN response to a field in VASP, 4 runs (96 to 104 atoms): 713 to 1,488 s each on 16 vCPUs (AMD EPYC, Intel Xeon).", "r²SCAN+rVV10 force constants in VASP, 4 runs (96 to 104 atoms): 436 to 509 s each on 16 vCPUs (Intel Xeon).", "r²SCAN+rVV10 elastic constants in VASP, 6 runs (96 to 104 atoms): 634 to 1,159 s each on 16 vCPUs (AMD EPYC, Intel Xeon).", "HSE06 levels in VASP, 4 runs (96 to 104 atoms): 112 to 188 s each on 16 vCPUs (AMD EPYC, Intel Xeon).", "r²SCAN optical spectrum in VASP, 4 runs (96 to 104 atoms): 431 to 825 s each on 16 vCPUs (AMD EPYC, Intel Xeon)."]}